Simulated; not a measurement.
{"formula": "TlFeBr3", "space_group": "Pnma", "property": "dielectric response", "method": {"name": "r²SCAN+U+rVV10 (U = 2.5 eV on Fe) finite displacements for the vibrations and the Born charges, by forces and Berry phases, and HSE06 perturbation theory for the electronic permittivity, at 0 K, in its magnetic order", "program": "dft", "known_error": "In our tests of this method on magnetic insulators in which HSE06 gave a value, most of them with a U, the electronic permittivity was typically 5% from the measured one (12 crystals, whose mean errors reached 10%), and the static one typically 7% (15, many measured at room temperature, whose mean errors reached 21%)."}, "notes": ["Perturbation theory here doesn't take r²SCAN with spin, so the electronic permittivity is HSE06's, on the same structure.", "The indices and the reflectance, at normal incidence, hold well below the gap and above the vibrations, and the polarisability is by Clausius and Mossotti's relation. A single permittivity is a mean over directions, and the single index and the reflectance follow from the mean electronic permittivity. The principal indices are listed lowest first, and the birefringence is their spread.", "Tensors have x along a and y in the plane of a and b, and a Born tensor is that of the atom at its site's listed position, with a row for each direction of the field. An element's sites are numbered in the structure's order.", "The listed frequencies are harmonic, at Γ and transverse, with each degenerate set given once. Stability away from Γ wasn't calculated.", "The values leave out spin–orbit coupling.", "The remaining notes are on the crystal's structure and ground state.", "In our tests on five chlorides and bromides, the gap in r²SCAN with a U was up to 1.5 eV too narrow.", "With spin–orbit coupling a gap in r²SCAN+U+rVV10 is usually too narrow, so it needn't be nearer the real one than the gap without.", "r²SCAN+U+rVV10 can choose the wrong magnetic order, or give one to a crystal that really has none."], "structure": {"cell": {"a": 9.253, "b": 3.98, "c": 14.958}, "sites": [["Tl", "4c", 0.0574, 0.25, 0.1717], ["Fe", "4c", 0.3398, 0.25, 0.9464], ["Br", "4c", 0.2252, 0.25, 0.7929], ["Br", "4c", 0.3256, 0.25, 0.5041], ["Br", "4c", 0.4743, 0.25, 0.1015]], "relaxed_in": "r²SCAN+U+rVV10 (U = 2.5 eV on Fe)", "starting_structure": "a calculated one from the Materials Project"}, "values": {"static_permittivity": 12.5, "electronic_permittivity": 4.57, "ionic_permittivity": 7.95, "refractive_index": 2.14, "principal_refractive_indices": [2.13, 2.141, 2.145], "birefringence": 0.015, "reflectance_below_the_gap": 0.132, "electronic_polarisability_Å3_per_formula_unit": 17.9, "static_permittivity_tensor": [[14.2, 0, 0], [0, 11.7, 0], [0, 0, 11.6]], "electronic_permittivity_tensor": [[4.58, 0, 0], [0, 4.54, 0], [0, 0, 4.6]], "born_charges_e": [{"site": "Tl", "mean": 2.06, "tensor": [[2.22, 0, 0.12], [0, 1.76, 0], [0.25, 0, 2.19]]}, {"site": "Fe", "mean": 2.32, "tensor": [[2.2, 0, 0.43], [0, 2.44, 0], [0.36, 0, 2.33]]}, {"site": "Br1", "mean": -1.6, "tensor": [[-1.81, 0, 0.16], [0, -1.31, 0], [0.09, 0, -1.69]]}, {"site": "Br2", "mean": -1.5, "tensor": [[-1.33, 0, -0.3], [0, -1.73, 0], [-0.23, 0, -1.43]]}, {"site": "Br3", "mean": -1.28, "tensor": [[-1.27, 0, -0.33], [0, -1.16, 0], [-0.21, 0, -1.4]]}], "infrared_active_frequencies_cm-1": [30, 39, 41, 43, 49, 54, 57, 77, 80, 81, 93, 107, 113, 114, 123, 141, 152, 153, 160, 164, 202, 227], "permittivity_that_each_adds": [0.01, 0.43, 0.86, 1.16, 0.78, 0.15, 0.68, 0.77, 0.39, 0.62, 0.02, 0.14, 0.01, 0.02, 0.0, 0.9, 0.01, 0.03, 0.49, 0.0, 0.44, 0.02], "other_optical_frequencies_cm-1": [25, 28, 30, 35, 40, 40, 40, 54, 60, 62, 66, 67, 80, 81, 81, 84, 85, 91, 91, 93, 93, 94, 97, 109, 124, 127, 141, 149, 150, 151, 152, 169, 170, 208, 216], "highest_polar_longitudinal_frequency_cm-1": 232}, "ground_state": {"method": "r²SCAN+U+rVV10", "program": "dft", "energy_above_hull_meV_per_atom": 0, "magnetic_order": "antiferromagnetic"}, "notes_on_the_results": {"notes": ["Of the 7.95 that the ions add to the mean permittivity, 1.16 comes from the vibration at 43 cm⁻¹ (kinetic energy 53% Tl and 42% Br), 0.90 from that at 141 cm⁻¹ (67% Fe and 33% Br) and 0.86 from that at 41 cm⁻¹ (54% Tl, 33% Br and 13% Fe). The lowest vibration that adds 0.1 or more is at 39 cm⁻¹ (87% Tl), and adds 0.43. The polar vibrations' mean frequency, weighted by what each adds and taken over inverse squares, is 57 cm⁻¹.", "The lowest optical vibration's kinetic energy is 89% Tl and 11% Br, and the highest one's 73% Fe and 26% Br.", "The structure's symmetry forbids piezoelectricity.", "For comparison, the crystal was relaxed again and calculated wholly in PBEsol, with a U of 3.5 eV on Fe, without dispersion forces. Its volume there is 1.7% smaller. Its gap on the k-mesh is then 2.32 eV. That gives a mean electronic permittivity of 5.31 and a static one of 14.9, with the lowest vibration at 23 cm⁻¹. That relaxation, and any run in PBEsol with phonons or Berry phases, count in this record's times, but not in its values."]}, "run_times": {"this_property": ["r²SCAN+U+rVV10 finite-difference Γ-point phonons with their ground state (20 atoms, 36 k-points, spin-polarised): 34 min on 16 vCPUs (Intel Xeon).", "r²SCAN+U+rVV10 single point with Berry-phase polarisation, 21 runs (20 atoms, 64 k-points, spin-polarised): 47 s to 2.2 min each on 16 vCPUs, summing to 34 min.", "HSE06 single point (20 atoms, 8 k-points, spin-polarised): 10 min on 16 vCPUs (Intel Xeon).", "HSE06 DFPT permittivity and Born charges with their ground state (20 atoms, 8 k-points, further k-points of its own for the field's response, spin-polarised): 13 min on 32 vCPUs (Intel Xeon).", "PBEsol+U single point, 4 runs (20 atoms, spin-polarised): from 17 s (12 k-points, light settings) to 33 s (20 k-points) on 4 vCPUs (AMD EPYC), summing to 90 s.", "PBEsol+U search for the lowest filling of the orbitals, 2 runs (20 atoms, 6 k-points, spin-polarised, light settings): 15 to 66 s each on 4 vCPUs (AMD EPYC).", "PBEsol+U relaxation, 2 runs (20 atoms, spin-polarised): 25 s (20 k-points, 6 steps) and 29 s (72 k-points, 2 steps) on 16 vCPUs (AMD EPYC).", "PBEsol+U single point with band energies, 3 runs (20 atoms, 72 k-points, spin-polarised): from 18 s (bands at 10 k-points) to 31 s (bands at 48 k-points) on 16 vCPUs (AMD EPYC), summing to 67 s.", "PBEsol+U DFPT Γ-point phonons, permittivity and Born charges with their ground state (20 atoms, 36 k-points, 288-point k-mesh for the field's response in a reduced basis, spin-polarised): 28 min on 32 vCPUs (Intel Xeon).", "Together these used 43 vCPU-hours."]}}